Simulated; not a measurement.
{"formula": "LaGaO3", "space_group": "Pnma", "property": "the gap and the moments in a hybrid functional", "method": {"name": "a hybrid functional, starting from the crystal as relaxed in r²SCAN", "program": "dft", "settings": {"hybrid": "PBE0"}, "run_in": "PBE0", "as_run": ["The DFT code calculated the crystal as relaxed in r²SCAN, with no atom moved, in PBE0, which has 25% exact exchange at every range, with the rest of exchange and correlation from PBE."], "in_general": "Bands and any moments are made self-consistent in the hybrid from the ground state's magnetic order, with atoms held and without spin–orbit coupling. The less a crystal screens, the more exact exchange it needs. In our tests against 125 nonmagnetic solids' measured gaps, HSE06 was mostly nearer where PBE0 gave under 5 eV, which averaged 0.5 too wide. PBE0 was nearer above. Beyond 6.5 eV both fell short. The DFT code gives the levels and the moments, and our own scripts find the band edges among them."}, "notes": ["The DFT code calculated the crystal as relaxed in r²SCAN, with no atom moved, in PBE0, which has 25% exact exchange at every range, with the rest of exchange and correlation from PBE."], "structure": {"cell": {"a": 5.501, "b": 7.782, "c": 5.522}, "sites": [["La", "4c", 0.0203, 0.25, 0.4947], ["Ga", "4a", 0, 0, 0], ["O", "4c", -0.0086, 0.25, 0.9307], ["O", "8d", 0.2261, 0.5371, 0.7267]], "relaxed_in": "r²SCAN", "starting_structure": "a measured one from the Crystallography Open Database"}, "values": {"band_gap_by_PBE0_in_eV": 6.16}, "notes_on_the_results": {"notes": ["Band gap (PBE0): 6.16 eV, indirect, from the zone-boundary point k = (0.5, 0, 0.5) to Γ. The least direct gap is 6.24 eV, at Γ. r²SCAN's own gap is 4.39 eV, and its least direct gap is 4.51 eV. Here k is in the reciprocal axes of the conventional cell."]}, "run_times": {"this_calculation": ["PBE0 single point with band energies (20 atoms, 24 k-points, bands at 5 k-points): 2.2 min on 16 vCPUs (Intel Xeon)."]}}